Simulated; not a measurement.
{"formula": "AcMgGeI", "space_group": "R-3m", "property": "spin–orbit splittings at the band edges", "method": {"name": "r²SCAN with spin–orbit coupling", "program": "dft", "known_error": "In our tests on 11 semiconductors with no atom heavier than tellurium, r²SCAN's split-off energies were typically 5% under the measured ones (in Carrier and Wei, arXiv:cond-mat/0403409), while its gaps are usually too narrow, and its spin splittings have had only one test against measurement (Sakano et al., arXiv:1205.3005)."}, "notes": ["The bands, and so the gap, were made self-consistent with spin–orbit coupling, with no atom moved.", "The crystal has an inversion, which with time reversal keeps every level twofold, so no band's spins are split.", "Coordinates of k are in the reciprocal axes of the conventional cell.", "The remaining notes are on the crystal's structure and ground state.", "The gap in r²SCAN+rVV10 is typically 20 to 30% too narrow, by our tests."], "values": {"r²SCAN_gap_without_the_coupling_eV": 1.15, "r²SCAN_gap_with_the_coupling_eV": 1.1, "valence_top_at": "Γ", "conduction_bottom_at": "zone-boundary point k = (0.5, 0, 0.5)", "valence_spin_splitting_meV": 0, "valence_spin_splitting_coefficient_α_eV_Å": 0, "conduction_spin_splitting_meV": 0, "conduction_spin_splitting_coefficient_α_eV_Å": 0}, "structure": {"cell": {"a": 4.581, "c": 44.294}, "sites": [["Ac", "6c", 0, 0, 0.0796], ["Mg", "6c", 0, 0, 0.3126], ["Ge", "6c", 0, 0, 0.375], ["I", "6c", 0, 0, 0.2047]], "relaxed_in": "r²SCAN+rVV10", "starting_structure": "a calculated one from the Alexandria database"}, "ground_state": {"method": "r²SCAN+rVV10", "program": "dft", "energy_above_hull_meV_per_atom": 0, "magnetic_order": "none"}, "notes_on_the_results": {"notes": ["Without the coupling, neither edge is a threefold level that lies clear of the other bands, so no split-off energy is given."]}, "run_times": {"this_property": ["r²SCAN single point, 2 runs (8 atoms): 15 s (49 k-points) and 23 s (128 k-points) on 4 vCPUs (Intel Xeon).", "r²SCAN single point with band energies, 2 runs (8 atoms, 49 k-points): 29 s (bands at 41 k-points) and 33 s (bands at 40 k-points) on 4 vCPUs (Intel Xeon).", "r²SCAN+SOC single point with band energies (8 atoms, 49 k-points, with a search for the band edges over many further k-points): 2.5 min on 16 vCPUs (Intel Xeon).", "Together these used 46 vCPU-minutes."]}}